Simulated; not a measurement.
{"material": "Al0.67Sc0.33N with Mg on 6.25% of the cation sites and compensating vacancies on 2.08% of the N sites, stress-free", "series": ["Wurtzites with 3 Mg on cation sites and 1 anion vacancy, in a cell of 48 formula units, stress-free: the host changes", "Al0.67Sc0.33N with 3 X on cation sites and 1 anion vacancy, in a cell of 48 formula units, stress-free: the element X changes", "Al0.67Sc0.33N with 3n Mg on cation sites and n anion vacancies, in a cell of 48 formula units, stress-free: the number n changes"], "method": "Plane-wave PAW DFT in our DFT code, with static nuclei, in a neutral periodic cell of 48 formula units, Al29Sc16Mg3N47. Structures were searched with the learned potential PET-MAD, which also proposed the steps, and relaxed on r²SCAN+rVV10's forces at the k-point (¼, ¼, ¼). Values in r²SCAN, PBEsol and LDA are each relaxed again in that functional, on its own lattice, and HSE06's are single points on the r²SCAN+rVV10 structures. Energies, gaps and charges are taken on four k-points that include Γ, after a search for lower electronic states, which also tries spin in the main method, and in the others if the gap is narrow. A gap is between the last filled and the first empty level there, a defect's included. The smooth cutoff is centred at 570 eV, or 510 eV in HSE06. The cell's size and c/a are free, and it keeps its hexagonal shape. The cations are in one fixed quasi-random arrangement. Coordinations are Hoppe's effective ones, with their weighted bond lengths. The dopants' and vacancies' sites aren't searched again in the reversed state, so it can differ in energy. Uniform reversal is a climbing elastic band on which the columns of atoms along c are held in step. The atoms are otherwise free. A barrier is its top over the starting state. That top wasn't tested for a second unstable direction, so a lower way may lie beside it. The polarisation is half the charge that a reversal moves along c, by Berry phases. Those phases, and the images' and the reversed state's energies, are at (¼, ¼, ¼). The steepest slope is the field along c at which the band's own path would run downhill throughout. Nothing is relaxed in a field, so it only estimates the intrinsic coercive field. Real films switch by nuclei and moving walls, at lower fields. The free path holds no atoms, and its barrier depends on the cell's size. It was searched with PET-MAD, on which its way between the saddles rests. The other methods have only the saddle that is highest in the main one.", "known_errors": ["The checks against measurements give mean differences, for r²SCAN+rVV10 unless another method is named. Our marks were set beforehand. A value's is in brackets, and changes between compositions or stresses have to be within 50% of their size, with 80% going the right way.", "The polarisation, against the remanent one of AlScN, AlBN, AlYN, AlGdN, GaScN and ZnMgO films: 7% off on 15 values (mark 10%); the changes are 37% off; 6 of 6 go the right way. This met our marks.", "The steepest slope of a uniform reversal's energy against its polarisation, in stress-free cells, against alloy films' coercive fields: 4.0 times as large on 9 values (mark 50%). This missed our marks. In clamped AlScN it's 6 times. Films switch by nuclei and moving walls.", "That slope's relative changes, against those of coercive fields: the changes are 39% off; 12 of 14 go the right way. This met our marks.", "Barriers have no measured values. Other dopants weren't checked, nor the effects of vacancies.", "VASP's r²SCAN+rVV10 differs by 1% on 6 barriers (of 228 meV per formula unit on average).", "In undoped crystals, on 24 barriers (of 409 meV per formula unit on average), the differences from the RPA are 3% for r²SCAN+rVV10, 4% for r²SCAN, 8% for PBEsol, 4% for LDA and 2% for HSE06.", "The free path is searched twice, the second time harder, and the lower sound one is kept. ", "Our DFT code warns that the Berry phases' mesh is coarse, but 2×2×4 k-points changed 7 polarisations by 0.2% at most.", "Another quasi-random arrangement of the dopants changed 12 uniform barriers by 4% on average, and 19 meV per formula unit at most."], "starting_state": {"r²SCAN+rVV10": {"a_A": 3.29, "c_A": 4.981, "c_over_a": 1.514, "mean_u": 0.4007, "least_and_most_buckling_of_a_column_A": [0.02, 0.66], "volume_per_cation_site_A3": 23.34, "by_element": {"Al": {"coordination": 3.9, "bond_A": 1.905, "bader_charge_e": 2.49}, "Sc": {"coordination": 3.9, "bond_A": 2.075, "bader_charge_e": 1.88}, "Mg": {"coordination": 3.6, "bond_A": 2.038, "bader_charge_e": 1.67}, "N": {"coordination": 3.8, "bond_A": 1.952, "bader_charge_e": -2.28}}}, "gap_eV": {"r²SCAN+rVV10": 1.85, "HSE06": 2.49}}, "uniform_reversal": {"by the layered hexagonal structure": {"motion": "Each buckled layer flattens, and buckles the other way.", "barrier_meV_per_formula_unit": {"r²SCAN+rVV10": 75.6, "r²SCAN": 83.9, "PBEsol": 50.3, "LDA": 44.5, "HSE06": 76.0}, "polarisation_uC_per_cm2": {"r²SCAN+rVV10": 103.2, "r²SCAN": 104.3, "PBEsol": 100.8, "LDA": 100.3}, "steepest_slope_as_a_field_there_and_back_MV_per_cm": {"r²SCAN+rVV10": [11.0, 10.1], "r²SCAN": [12.2, 11.3], "PBEsol": [7.4, 6.6], "LDA": [6.7, 5.7]}, "reversed_state's_energy_meV_per_formula_unit": {"r²SCAN+rVV10": 18.7, "r²SCAN": 18.2, "PBEsol": 16.9, "LDA": 17.8}, "r²SCAN+rVV10": {"anions'_mean_travel_against_the_cations_A": 1.009, "effective_charge_of_an_anion_over_that_travel_e": -3.04, "images": {"charge_switched_uC_per_cm2": [0.0, 7.1, 16.5, 29.6, 47.0, 68.3, 109.0, 144.8, 163.2, 178.4, 190.4, 199.5, 206.5], "energy_meV_per_formula_unit": [0.0, 4.9, 18.9, 38.8, 56.1, 62.5, 62.4, 74.7, 68.5, 52.8, 35.6, 23.3, 18.7], "largest_force_left_eV_per_A": 0.07}}, "top": {"r²SCAN+rVV10": {"a_A": 3.415, "c_A": 4.442, "c_over_a": 1.301, "mean_u": 0.5381, "least_and_most_buckling_of_a_column_A": [-0.22, 0.0], "volume_per_cation_site_A3": 22.43, "by_element": {"Al": {"coordination": 4.0, "bond_A": 1.941, "bader_charge_e": 2.5}, "Sc": {"coordination": 4.5, "bond_A": 2.098, "bader_charge_e": 1.87}, "Mg": {"coordination": 4.0, "bond_A": 2.064, "bader_charge_e": 1.68}, "N": {"coordination": 4.1, "bond_A": 1.989, "bader_charge_e": -2.29}}}, "gap_eV": {"r²SCAN+rVV10": 0.69, "HSE06": 1.24}}}}, "lowest_free_path_found": {"search": "PET-MAD relaxed 10 paths, towards 1 reversed state. The one that was kept, by its r²SCAN+rVV10 top, began as the route by the layered hexagonal structure, taken as a moving front. It has 3 high summits in PET-MAD, of which r²SCAN+rVV10 refined 1.", "barrier_meV_per_formula_unit": {"r²SCAN+rVV10": 59.6, "r²SCAN": 70.0, "PBEsol": 36.8, "HSE06": 59.3}, "r²SCAN+rVV10": {"barrier_eV_per_cell": 2.86, "barrier_over_the_lowest_uniform_one": 0.79, "columns_at_the_top": {"under a fifth of the way": 0, "on their way": 24, "over four fifths of the way": 0}}, "top": {"r²SCAN+rVV10": {"a_A": 3.426, "c_A": 4.397, "c_over_a": 1.283, "mean_u": 0.5205, "least_and_most_buckling_of_a_column_A": [-0.27, 0.16], "volume_per_cation_site_A3": 22.35, "by_element": {"Al": {"coordination": 4.2, "bond_A": 1.95, "bader_charge_e": 2.5}, "Sc": {"coordination": 4.6, "bond_A": 2.108, "bader_charge_e": 1.88}, "Mg": {"coordination": 4.1, "bond_A": 2.076, "bader_charge_e": 1.68}, "N": {"coordination": 4.3, "bond_A": 1.999, "bader_charge_e": -2.29}}}, "gap_eV": {"r²SCAN+rVV10": 0.9, "HSE06": 1.5}}}, "changes": {"from": "AlN with Sc on 33.3% of the cation sites, stress-free", "the barrier to uniform reversal by the layered hexagonal structure, in meV per formula unit": {"r²SCAN+rVV10": -6.2, "r²SCAN": -7.3, "PBEsol": -2.4, "LDA": -1.5, "HSE06": -4.3, "methods_agree_on_the_sign": "too close to tell"}, "the barrier on the lowest free path found, in meV per formula unit": {"r²SCAN+rVV10": -0.4, "r²SCAN": 11.9, "HSE06": 2.4, "methods_agree_on_the_sign": "no among these, but there is no value in LDA"}, "the polarisation that reverses by the layered hexagonal structure, in μC/cm²": {"r²SCAN+rVV10": -7.3, "r²SCAN": -7.0, "PBEsol": -7.6, "LDA": -8.3, "methods_agree_on_the_sign": "yes"}}, "r²SCAN+rVV10_structure_at_the_top_by_the_layered_hexagonal_structure": {"cell_A": [[10.244, 0.0, 0.0], [0.0, 11.829, 0.0], [0.0, 0.0, 8.885]], "fractional_positions": {"Al": "0.0037 0.0060 0.9580; 0.1612 0.2519 0.9563; 0.0053 0.1592 0.2168; 0.9954 0.0056 0.4698; 0.1582 0.2483 0.4712; 0.9945 0.1677 0.7133; 0.1534 0.4163 0.7037; 0.1617 0.9244 0.2192; 0.9909 0.4992 0.4562; 0.9958 0.6671 0.7063; 0.1608 0.9206 0.7085; 0.3281 0.1677 0.2143; 0.4964 0.4130 0.2073; 0.5057 0.2506 0.4598; 0.3290 0.4944 0.9556; 0.5045 0.7516 0.9530; 0.5013 0.9186 0.2214; 0.5092 0.7542 0.4763; 0.5073 0.9186 0.7087; 0.8377 0.2123 0.9707; 0.6669 0.1598 0.2229; 0.6719 0.9979 0.4615; 0.8333 0.2428 0.4579; 0.6727 0.1611 0.7098; 0.8402 0.9250 0.2230; 0.6649 0.5011 0.4620; 0.8357 0.7547 0.4604; 0.6786 0.6728 0.7105; 0.8366 0.9207 0.7061", "Sc": "0.1652 0.4082 0.2238; 0.0027 0.5021 0.9640; 0.1684 0.7555 0.9684; 0.1623 0.7543 0.4641; 0.3300 0.9987 0.9688; 0.5020 0.2471 0.9782; 0.3361 0.0037 0.4667; 0.3320 0.1720 0.7185; 0.5117 0.4144 0.7265; 0.3434 0.6677 0.2184; 0.3364 0.4924 0.4753; 0.3373 0.6687 0.7178; 0.6680 0.9935 0.9721; 0.8226 0.4073 0.2387; 0.8396 0.7607 0.9689; 0.6684 0.6761 0.2237", "Mg": "0.9997 0.6713 0.2203; 0.8314 0.4124 0.7020; 0.6411 0.5208 0.9714", "N": "0.0009 0.0037 0.2436; 0.1632 0.2340 0.2453; 0.9920 0.1683 0.4875; 0.1466 0.4112 0.4821; 0.9993 0.0052 0.7290; 0.1481 0.2555 0.7286; 0.0080 0.1650 0.9865; 0.1719 0.4106 0.9827; 0.9880 0.4961 0.2294; 0.1739 0.7647 0.2326; 0.9872 0.6586 0.4858; 0.1544 0.9292 0.4853; 0.0006 0.5036 0.7325; 0.1560 0.7584 0.7284; 0.0040 0.6657 0.9806; 0.1533 0.9270 0.9884; 0.3351 0.0044 0.2323; 0.5011 0.2462 0.2370; 0.3342 0.1831 0.4831; 0.5173 0.4090 0.4867; 0.3343 0.9910 0.7298; 0.5175 0.2387 0.7363; 0.3183 0.1747 0.9869; 0.4867 0.4179 0.9852; 0.3408 0.4901 0.2390; 0.5027 0.7653 0.2515; 0.3462 0.6700 0.4851; 0.5144 0.9171 0.4861; 0.3202 0.4887 0.7295; 0.5176 0.7584 0.7246; 0.3491 0.6587 0.9752; 0.4962 0.9049 0.9901; 0.6672 0.9992 0.2406; 0.8374 0.2331 0.2225; 0.6718 0.1648 0.4774; 0.8275 0.4080 0.4708; 0.6715 0.0003 0.7288; 0.8321 0.2395 0.7550; 0.6741 0.1634 0.0002; 0.6528 0.4951 0.2313; 0.8369 0.7688 0.2426; 0.6726 0.6649 0.4859; 0.8355 0.9216 0.4841; 0.6772 0.5147 0.7434; 0.8383 0.7584 0.7249; 0.6629 0.6855 0.9863; 0.8498 0.9327 0.9904"}}, "notes_on_the_results": {"doubts": ["In LDA no saddle was found near the free path's top, so it has no value there."]}, "run_times": ["one route's r²SCAN+rVV10 relaxations and elastic bands in our DFT code, with starts and steps from PET-MAD (95 atoms): 1,112 s on 8 vCPUs (Intel Xeon).", "a search for paths with PET-MAD, and its r²SCAN+rVV10 saddles in our DFT code, 2 runs (95 atoms): 1,921 to 6,574 s each on 16 vCPUs (AMD EPYC, Intel Xeon).", "r²SCAN+rVV10 single points in our DFT code, with a search for lower electronic states and Bader charges (95 atoms): 1,779 s on 8 vCPUs (Intel Xeon).", "the phases, bands and saddle relaxed again in r²SCAN, in our DFT code, with steps from PET-MAD (95 atoms): 585 s on 8 vCPUs (Intel Xeon).", "r²SCAN single points in our DFT code, with a search for lower electronic states (95 atoms): 483 s on 8 vCPUs (Intel Xeon).", "the phases, bands and saddle relaxed again in PBEsol, in our DFT code, with steps from PET-MAD (95 atoms): 1,468 s on 8 vCPUs (Intel Xeon).", "PBEsol single points in our DFT code, with a search for lower electronic states (95 atoms): 354 s on 8 vCPUs (Intel Xeon).", "the phases, bands and saddle relaxed again in LDA, in our DFT code, with steps from PET-MAD (95 atoms): 679 s on 8 vCPUs (Intel Xeon).", "LDA single points in our DFT code, with a search for lower electronic states (95 atoms): 488 s on 8 vCPUs (Intel Xeon).", "HSE06 single points in our DFT code, with a search for lower electronic states (95 atoms): 98 s on one H100.", "r²SCAN+rVV10 single points in our DFT code, with a search for lower electronic states and Berry phases (95 atoms): 629 s on 8 vCPUs (AMD EPYC 9755).", "r²SCAN single points in our DFT code, with a search for lower electronic states and Berry phases (95 atoms): 694 s on 8 vCPUs (Intel Xeon).", "PBEsol single points in our DFT code, with a search for lower electronic states and Berry phases (95 atoms): 146 s on 8 vCPUs (Intel Xeon).", "LDA single points in our DFT code, with a search for lower electronic states and Berry phases (95 atoms): 261 s on 8 vCPUs (Intel Xeon)."]}